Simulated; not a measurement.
{"formula": "K3H2I", "space_group": "P-3m1", "property": "band gap", "method": {"name": "HSE06, without phonons or spin–orbit coupling, but for the values that name the coupling", "program": "dft"}, "notes": ["The change that spin–orbit coupling makes to the gap is from HSE06 made self-consistent with it."], "values": {"band_gap_eV": 4.52, "gap_type": "indirect", "valence_top_at": "Γ", "conduction_bottom_at": "M", "least_direct_gap_eV": 4.64, "least_direct_gap_at": "Γ", "band_gap_with_spin_orbit_eV": 4.16, "least_direct_gap_with_spin_orbit_eV": 4.28}, "structure": {"cell": {"a": 4.348, "c": 10.695}, "sites": [["K", "1a", 0, 0, 0], ["K", "2d", "1/3", "2/3", 0.2851], ["H", "2d", "1/3", "2/3", 0.858], ["I", "1b", 0, 0, 0.5]], "relaxed_in": "r²SCAN+rVV10", "starting_structure": "a calculated one from the Open Quantum Materials Database"}, "ground_state": {"method": "r²SCAN+rVV10", "program": "dft", "energy_above_hull_meV_per_atom": 55, "band_gap_eV": 3.95, "band_gap_with_spin_orbit_eV": 3.62, "magnetic_order": "none"}, "notes_on_the_results": {"on_the_method": {"known_error": "In our tests on ten ionic halides to which it gave 4 to 6 eV, HSE06 was 1.1 to 2.6 eV narrower than the measured band gap."}}, "run_times": {"this_property": ["HSE06 single point with band energies (6 atoms, 36 k-points, bands at 4 k-points): 11 s on 16 vCPUs (Intel Xeon).", "HSE06 single point (6 atoms, 36 k-points): 8 s on 16 vCPUs (Intel Xeon).", "HSE06+SOC single point (6 atoms, 36 k-points): 11 s on 16 vCPUs (AMD EPYC).", "Together these used 8.0 vCPU-minutes."]}}